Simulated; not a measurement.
{"formula": "Zn2Ga3Al", "space_group": "P2_1/m", "property": "electric field gradients and quadrupole couplings", "method": {"name": "r²SCAN", "program": "dft", "known_error": "In our tests on 74 crystals, 83 quadrupole couplings of various elements lay typically 10% from the measured ones, and within 25% four times in five, though small ones can be far off."}, "notes": ["The gradients are for atoms at rest. Vzz is the tensor's principal value of largest size. A coupling is the size of eQVzz/h, for the isotope's tabulated quadrupole moment Q (Stone, IAEA, INDC(NDS)-0833, 2021). A site's number counts its element's sites in the structure's order."], "caution": "Some of these results are doubtful; see the notes after them.", "structure": {"cell": {"a": 4.854, "b": 4.305, "c": 10.382, "beta": 93.28}, "sites": [["Zn", "2e", 0.0558, 0.25, 0.0724], ["Zn", "2e", 0.5814, 0.25, 0.4359], ["Ga", "2e", 0.0699, 0.25, 0.5676], ["Ga", "2e", 0.1199, 0.25, 0.823], ["Ga", "2e", 0.5422, 0.25, 0.1681], ["Al", "2e", 0.5993, 0.25, 0.702]], "relaxed_in": "r²SCAN", "starting_structure": "a calculated one from the Alexandria database"}, "values": {"sites": {"Zn1": {"Vzz_1e21_V_per_m2": 1.68, "asymmetry": 0.24, "isotope": "67Zn", "quadrupole_coupling_size_MHz": 4.97, "highest_NQR_line_MHz": 1.47}, "Zn2": {"Vzz_1e21_V_per_m2": 3.17, "asymmetry": 0.44, "isotope": "67Zn", "quadrupole_coupling_size_MHz": 9.35, "highest_NQR_line_MHz": 2.71}, "Ga1": {"Vzz_1e21_V_per_m2": 2.54, "asymmetry": 0.82, "isotope": "69Ga", "quadrupole_coupling_size_MHz": 10.5, "highest_NQR_line_MHz": 5.8}, "Ga2": {"Vzz_1e21_V_per_m2": 2.99, "asymmetry": 0.82, "isotope": "69Ga", "quadrupole_coupling_size_MHz": 12.4, "highest_NQR_line_MHz": 6.85}, "Ga3": {"Vzz_1e21_V_per_m2": 4.47, "asymmetry": 0.39, "isotope": "69Ga", "quadrupole_coupling_size_MHz": 18.5, "highest_NQR_line_MHz": 9.49}, "Al": {"Vzz_1e21_V_per_m2": 0.9, "asymmetry": 0.44, "Vzz_axis": "at 82° to its shortest bond (to Ga)", "isotope": "27Al", "quadrupole_coupling_size_MHz": 3.18, "highest_NQR_line_MHz": 0.921}}}, "ground_state": {"method": "r²SCAN", "program": "dft", "energy_above_hull_meV_per_atom": 70, "magnetic_order": "none"}, "notes_on_the_results": {"notes": ["By Löwdin's projections, Al's p orbital along the axis of Vzz holds 0.72 electrons, and the two across it 0.74 each on average. These counts move charge from anions to cations, so they compare only between sites with like neighbours, and to about 0.03 electron. In our tests an imbalance of under 0.2 electron followed the gradient poorly.", "At Zn1, Zn2, Ga1, Ga2 and Ga3, a coarser mesh of k-points may change the gradient by up to a quarter, or by 0.04 × 10²¹ V/m² where it is small.", "Where the asymmetry is near 1, Vzz's sign and axis say little.", "The remaining notes are on the crystal's structure and ground state.", "The crystal's relaxation moved far from the starting structure."]}, "run_times": {"this_property": ["r²SCAN single point with electric field gradients, 2 runs (12 atoms): 16 s (432 k-points) and 36 s (840 k-points) on 16 vCPUs (Intel Xeon).", "r²SCAN single point (12 atoms, 432 k-points): 13 s on 16 vCPUs (Intel Xeon).", "Together these used 17 vCPU-minutes."]}}